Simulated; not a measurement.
{"formula": "LiMoO2", "space_group": "R-3m", "property": "Bader charges", "method": {"name": "r²SCAN+U (U = 2.7 eV on Mo), with Bader's analysis of the density", "program": "our DFT code", "known_error": "In our tests on over 100 crystals, our DFT code's and VASP's mean charges of an element differed by 0.01 e in the median, and by about 0.3 e at most, in perchlorates, where our DFT code's match a calculation with all the electrons."}, "notes": ["A Bader charge is not an oxidation state: in a salt it's usually smaller, and in an alloy it also counts how the atoms share the space.", "Our own script averages the atoms' charges, and gives any maximum of the density on a bond between two like atoms of a non-metal or metalloid to those atoms.", "The remaining notes are on the crystal's structure and ground state.", "The gap in r²SCAN+U may be too narrow, but a U on Mo or W can also open a gap in a crystal that is really a metal.", "r²SCAN+U can choose the wrong magnetic order, or give one to a crystal that really has none."], "caution": "The crystal's structure or ground state is in some doubt; see the notes after the results.", "structure": {"cell": {"a": 3.057, "c": 15.054}, "sites": [["Li", "3a", 0, 0, 0], ["Mo", "3b", 0, 0, 0.5], ["O", "6c", 0, 0, 0.2474]], "relaxed_in": "r²SCAN+U (U = 2.7 eV on Mo)", "starting_structure": "a calculated one from the Materials Project"}, "values": {"mean_charges_e": {"Li": 0.91, "Mo": 1.84, "O": -1.38}, "mean_basin_volumes_Å3": {"Li": 3.1, "Mo": 11.8, "O": 12.9}}, "ground_state": {"method": "r²SCAN+U", "program": "our DFT code", "energy_above_hull_meV_per_atom": 0, "magnetic_order": "antiferromagnetic"}, "notes_on_the_results": {"notes": ["The remaining notes are on the crystal's structure and ground state.", "The lowest calculated mixture of competing phases rests on the fitted energy of Mo, with which that metal's compounds are usually off by 0.1 eV for each of its atoms, and seldom by over 0.3. Alloys and other metal-rich compounds of Mo are left out in r²SCAN+U, and one of them might lower the mixture.", "In its magnetic order, a distortion strains the crystal by up to 1.1% and shifts atoms by up to 0.08 Å, which is averaged out in the structure that is given.", "A U works against bonds between atoms of Mo or W, and favours moments in their place: in our tests with r²SCAN, it removed the pairs of MoO₂'s measured structure, and took the real La₂Mo₂O₇ from 9 to 67 meV per atom above the hull. Here such atoms have moments and lie near enough to bond, so those moments, the structure and any gap may be false, and the crystal may seem more stable than it is."]}, "run_times": {"this_property": ["Our DFT code, r²SCAN+U single point with Bader charges (16 atoms, 216 k-points, spin-polarised): 21 s on 16 vCPUs (AMD EPYC)."]}}